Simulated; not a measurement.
{"formula": "Cs2HgCoCl6", "space_group": "Fm-3m", "property": "relaxed structure and formation energy", "method": {"name": "r²SCAN+U+rVV10 (U = 2.3 eV on Co)", "program": "dft", "known_error": "On oxides and halides with a U in our tests, it missed measured formation enthalpies by 0.03 eV per atom and volumes by 2% on average. Its competing phases and elements may have used any of our builds. Put on one zero, their energies agreed within 0.13 meV per atom in nine of ten, but about one magnetic run in fifty ended in another state."}, "notes": ["A learned potential took the relaxation's first steps, and DFT finished it. No distortion of lower symmetry was looked for, except any that an order of spins or orbitals brings, so the crystal may be unstable against one.", "The values with spin–orbit coupling rest on a further run, with no atom moved and the spins started along c. All the others leave it out.", "The hull is built from a list of measured and predicted phases of these elements, in the same method. Most of those were relaxed by a learned potential and then loosely by DFT, which in a few left the potential's cell as it was.", "The energies of the metals with a U, and of O₂, F₂ and Cl₂, each have a shift that is fitted to measured formation enthalpies.", "The formation energy is relative to bcc Cs, solid Hg, Co's fitted energy and Cl₂'s fitted energy.", "Our list of phases has no other structure of this formula, so none was compared.", "Its gap is called direct or indirect in the zone of the magnetic cell, which is twice as large as the crystal's primitive cell and folds its bands.", "In our tests on five chlorides and bromides, the gap in r²SCAN with a U was up to 1.5 eV too narrow.", "r²SCAN+U+rVV10 can choose the wrong magnetic order, or give one to a crystal that really has none."], "caution": "Some of these results are doubtful; see the notes after them.", "structure": {"cell": {"a": 10.234}, "sites": [["Cs", "8c", 0.25, 0.25, 0.25], ["Hg", "4a", 0, 0, 0], ["Co", "4b", 0.5, 0.5, 0.5], ["Cl", "24e", 0.2601, 0, 0]], "relaxed_in": "r²SCAN+U+rVV10 (U = 2.3 eV on Co)", "before_relaxation": {"source": "a calculated one from the Open Quantum Materials Database", "space_group": "Fm-3m", "cell": {"a": 10.323}, "sites": [["Cs", "8c", 0.25, 0.25, 0.25], ["Hg", "4a", 0, 0, 0], ["Co", "4b", 0.5, 0.5, 0.5], ["Cl", "24e", 0.2631, 0, 0]]}}, "values": {"formation_energy_eV_per_atom": -1.506, "energy_above_hull_meV_per_atom": 19, "band_gap_eV": 1.18, "gap_is_direct": true, "least_direct_gap_eV": 1.18, "density_g_per_cm3": 4.57, "volume_Å3_per_atom": 26.8, "magnetic_order": "antiferromagnetic", "kind_of_order_is_decided_in_this_method": false, "net_moment_μB_per_formula_unit": 0.0, "formation_energy_with_spin_orbit_eV_per_atom": -1.502, "band_gap_with_spin_orbit_eV": 1.16, "dimensions_of_bonding": 3, "is_polar": false, "nearest_neighbours_Å": {"Co–Cl": 2.46, "Hg–Cl": 2.66, "Cs–Cl": 3.62}, "neighbours": {"Cs": "12 Cl at 3.62 Å [CsCl₁₂ cuboctahedron]", "Hg": "6 Cl at 2.66 Å [HgCl₆ octahedron]", "Co": "6 Cl at 2.46 Å [CoCl₆ octahedron]", "Cl": "1 Co at 2.46 Å, 1 Hg at 2.66 Å (Co–Cl–Hg 180°) and 4 Cs at 3.62 Å"}, "lowest_mixture_of_other_formulas": [{"formula": "CsCoCl3", "space_group": "P6_3/mmc", "share_of_atoms": 0.5, "formation_energy_eV_per_atom": -1.615, "structure_is_from": "the Materials Project"}, {"formula": "CsHgCl3", "space_group": "P3_2", "share_of_atoms": 0.5, "formation_energy_eV_per_atom": -1.435, "structure_is_from": "the Materials Project"}], "energy_above_that_mixture_meV_per_atom": 19}, "notes_on_the_results": {"notes": ["Through its 6 Cl, Hg shares corners with 6 Co. Through its 6 Cl, Co shares corners with 6 Hg. That count leaves out Cs.", "The magnetic order is undecided, since the states that were compared may fill their orbitals differently.", "Occupations of the d shells' natural orbitals, out of 1 for each spin, with U = 2.3 eV on Co: Co, majority 1.00 × 3, 0.99 × 2 and minority 0.99 × 2, 0.13 × 2, 0.04.", "The electrons with a U may settle in several states, and this is the lowest that a search found in this cell. The orbitals with a U have less symmetry than the starting structure, and the atoms were free to follow."]}, "run_times": {"relaxation_and_ground_state": ["The learned potential PET-OMat, first guess at the structure, which DFT may not use (10 atoms): 8 s on 4 vCPUs (Intel Xeon).", "r²SCAN+U+rVV10 single point, 6 runs (10 atoms, spin-polarised): from 40 s (4×4×4 k-mesh) to 87 s (50 k-points) on 4 vCPUs (Intel Xeon), summing to 6.1 min.", "r²SCAN+U+rVV10 search for the lowest filling of the orbitals, 5 runs (spin-polarised, light settings): from 94 s to 6.7 min (both of those: 10 atoms, 2×2×2 k-mesh) on 4 vCPUs (Intel Xeon), summing to 14 min.", "r²SCAN+U+rVV10 single point, 11 runs: from 8 s (10 atoms, 3×3×3 k-mesh, light settings) to 51 s (20 atoms, 12 k-points, spin-polarised, light settings) on 4 vCPUs (Intel Xeon), summing to 4.4 min.", "r²SCAN+U+rVV10 single point, 3 runs (20 atoms, 16 k-points, spin-polarised, light settings): 9 to 29 s each on 16 vCPUs (Intel Xeon), summing to 57 s.", "r²SCAN+U+rVV10 relaxation, 8 runs (spin-polarised): from 10 s (10 atoms, 5×5×5 k-mesh, 2 steps) to 1.8 min (20 atoms, 108 k-points, 5 steps) on 16 vCPUs (Intel Xeon), summing to 4.2 min.", "r²SCAN+U+rVV10 single point with band energies, 3 runs (20 atoms, spin-polarised): from 19 s (12 k-points, bands at 12 k-points) to 52 s (108 k-points, bands at 53 k-points) on 16 vCPUs (Intel Xeon), summing to 2.0 min.", "r²SCAN+U+rVV10+SOC single point with band energies (20 atoms, 12 k-points, bands at 12 k-points): 46 s on 16 vCPUs (Intel Xeon).", "Together these used 3.8 vCPU-hours."]}}